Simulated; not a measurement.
{"formula": "C6H4N2Se", "space_group": "P2_1/c", "property": "spin–orbit splittings at the band edges", "method": {"name": "r²SCAN with spin–orbit coupling", "program": "dft", "known_error": "In our tests on 11 semiconductors with no atom heavier than tellurium, r²SCAN's split-off energies were typically 5% under the measured ones (in Carrier and Wei, arXiv:cond-mat/0403409), while its gaps are usually too narrow, and its spin splittings have had only one test against measurement (Sakano et al., arXiv:1205.3005)."}, "notes": ["The bands, and so the gap, were made self-consistent with spin–orbit coupling, with no atom moved.", "The crystal has an inversion, which with time reversal keeps every level twofold, so no band's spins are split.", "Coordinates of k are in the reciprocal axes of the conventional cell.", "The remaining notes are on the crystal's structure and ground state.", "In a crystal of molecules, the gap in r²SCAN+rVV10 was typically 35 to 45% narrower than by G₀W₀ in our tests."], "structure": {"cell": {"a": 7.615, "b": 7.696, "c": 10.932, "beta": 108.26}, "sites": [["C", "4e", 0.0348, 0.1489, 0.2255], ["C", "4e", 0.0885, 0.2031, 0.1213], ["C", "4e", 0.1495, 0.6111, 0.2922], ["C", "4e", 0.2088, 0.6824, 0.5147], ["C", "4e", 0.2737, 0.6299, 0.4152], ["C", "4e", 0.3924, 0.0271, 0.3382], ["H", "4e", 0.1966, 0.5669, 0.2137], ["H", "4e", 0.2319, 0.2362, 0.134], ["H", "4e", 0.3026, 0.6967, 0.612], ["H", "4e", 0.4194, 0.6044, 0.4327], ["N", "4e", 0.0306, 0.718, 0.4969], ["N", "4e", 0.4874, 0.0385, 0.6889], ["Se", "4e", 0.2116, 0.1291, 0.3952]], "relaxed_in": "r²SCAN+rVV10", "starting_structure": "a measured one from the Crystallography Open Database"}, "values": {"r²SCAN_gap_without_the_coupling_eV": 3.5, "r²SCAN_gap_with_the_coupling_eV": 3.5, "valence_top_at": "near k = (0.21, 0, 0.38)", "conduction_bottom_at": "zone-boundary point k = (0.5, 0, 0)", "valence_spin_splitting_meV": 0, "valence_spin_splitting_coefficient_α_eV_Å": 0, "conduction_spin_splitting_meV": 0, "conduction_spin_splitting_coefficient_α_eV_Å": 0}, "ground_state": {"method": "r²SCAN+rVV10", "program": "dft", "energy_above_hull_meV_per_atom": 346, "magnetic_order": "none"}, "notes_on_the_results": {"notes": ["Without the coupling, neither edge is a threefold level that lies clear of the other bands, so no split-off energy is given.", "The remaining notes are on the crystal's structure and ground state.", "Its volume ends 7% smaller than in the measured structure from which it began. The calculation leaves out thermal and zero-point expansion."]}, "run_times": {"this_property": ["r²SCAN single point, 2 runs (52 atoms): 4 s (18 k-points) and 54 s (72 k-points) on 16 vCPUs.", "r²SCAN single point with band energies, 3 runs (52 atoms, 18 k-points): from 10 s (bands at 11 k-points) to 29 s (bands at 28 k-points) on 16 vCPUs, summing to 56 s.", "r²SCAN+SOC single point with band energies (52 atoms, 18 k-points, with a search for the band edges over many further k-points): 19 s on 16 vCPUs (AMD EPYC).", "Together these used 35 vCPU-minutes."]}}